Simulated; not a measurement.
{"formula": "Nd2Fe2O3Se2", "space_group": "I4/mmm", "property": "lattice thermal conductivity", "of": {"temperature_K": 300}, "method": {"name": "the phonons' Boltzmann equation with three-phonon, four-phonon and isotope scattering but none by spins, and wave-like tunnelling between branches, on forces from r²SCAN", "program": "Our DFT code, phono3py 4.13 and FourPhonon 1.3, with our own scripts for the force constants", "known_error": "In our test of r²SCAN near 300 K on 44 crystals that are bonded in three dimensions, it lay typically 13% above single crystals' measured values and 50% above polycrystals', and one in ten was off by a factor of 2. None of those was a metal or a magnet, or held hydrogen."}, "notes": ["The crystal is taken as perfectly ordered, and any mixing of its elements on one kind of site, as in a solid solution, would usually lower the conductivity, and greatly if their masses differ widely.", "The conductivity is a mean over directions, for the perfect lattice as it is at 0 K, whether or not that survives to this temperature.", "The force constants were fitted to the forces in 22 randomly displaced supercells, with Born charges found by perturbation theory in our DFT code with PBEsol+U, on the crystal as relaxed in that, with a U of 3.5 eV on Fe.", "The strongest bonds set the cubic forces' share, which says little of a loosely held atom.", "The carriers' medians are weighted by the heat that each mode carries, and that of the free path needn't be the product of the other two. These medians follow whichever modes still carry the heat, so more scattering can raise them.", "The carriers' speed along a direction is only its part that way, and the figures that name no direction are of the mean.", "Branches are counted from the lowest at each wavevector.", "The phonons' mesh has 1,014 wavevectors, and a listed mode's share of the heat is that of all its equivalent wavevectors together. The modes nearest Γ also stand for the longer waves that the mesh misses, so their shares, and those of the lowest frequencies, depend on the mesh. The four-phonon rates are sampled at random, so the lifetime and share of a mode that is scattered mostly that way can be far off.", "Tunnelling between branches is in the conductivity, and is left out of the shares of the heat and of the medians.", "The 4f levels of Nd, which scatter phonons and hold heat in a real crystal, are left out.", "The heat capacity and the diffusivity too are the vibrations' alone.", "Wavevectors q are in the reciprocal axes of the conventional cell.", "Our tests of these vibrations against measurement had no crystal with a partly filled 4f shell in the core.", "The remaining notes are on the crystal's structure and ground state.", "Nd is calculated as trivalent, with its 4f electrons held in the core, so their moment and levels are left out. Its PAW file is pslibrary's, regenerated with an added f projector that was set by agreement with VASP.", "r²SCAN can choose the wrong magnetic order, or give one to a crystal that really has none.", "r²SCAN puts the magnetic metals Cr, Fe and Co too low in energy beside many of their compounds, so this crystal's energy above the hull may be too high."], "caution": "The crystal's structure or ground state is in some doubt; see the notes after the results.", "values": {"conductivity_W_per_m_K": 4.1, "conductivity_by_axis_W_per_m_K": {"a": 5.5, "b": 5.5, "c": 1.2}, "isotopically_pure_conductivity_W_per_m_K": 4.1, "conductivity_in_100_nm_grains_W_per_m_K": 3.5, "conductivity_by_axis_within_one_100_nm_grain_W_per_m_K": {"a": 4.8, "b": 4.8, "c": 0.91}, "frequency_below_which_heat_is_carried_in_100_nm_grains_cm-1": {"50%": 93, "90%": 400}, "percent_of_heat_by_the_lowest_three_branches_in_100_nm_grains": 42, "lattice_thermal_diffusivity_mm2_per_s": 1.9, "isochoric_heat_capacity_MJ_per_m3_K": 2.18, "heat_carriers": {"median_free_path_nm": 8.0, "median_speed_km_per_s": 2.4, "median_lifetime_ps": 4.2, "percent_of_heat_capacity_that_carries_half_the_heat": 6.5}, "heat_carriers_along_the_best_direction": {"median_speed_km_per_s": 1.9, "median_lifetime_ps": 4.0, "percent_of_heat_capacity_that_carries_half_the_heat": 4.7}, "heat_carriers_along_the_worst_direction": {"median_speed_km_per_s": 1.4, "median_lifetime_ps": 8.7, "percent_of_heat_capacity_that_carries_half_the_heat": 0.31}, "frequency_below_which_heat_is_carried_cm-1": {"50%": 85, "90%": 393}, "percent_of_heat_by_frequency_cm-1": {"0 to 50": 24, "50 to 100": 35, "100 to 150": 13, "150 to 200": 4, "200 to 250": 3, "250 to 300": 1, "300 to 350": 2, "350 to 400": 9, "400 to 450": 7, "over 450": 3}, "percent_of_heat_by_branch": {"1": 14, "2": 16, "3": 18, "4": 5, "5": 4, "6": 4, "7 to 27": 39}, "modes_that_carry_the_most_heat": [{"branch": 3, "at": "q = (1/13, 0, 0)", "equivalent_wavevectors": 4, "frequency_cm-1": 34, "speed_km_per_s": 5.1, "lifetime_ps": 25, "percent_of_heat": 3.5}, {"branch": 2, "at": "q = (1/13, 0, 0)", "equivalent_wavevectors": 4, "frequency_cm-1": 19, "speed_km_per_s": 3.0, "lifetime_ps": 49, "percent_of_heat": 2.3}, {"branch": 3, "at": "q = (1/13, 0, 1/3)", "equivalent_wavevectors": 8, "frequency_cm-1": 40, "speed_km_per_s": 4.5, "lifetime_ps": 8.7, "percent_of_heat": 1.6}, {"branch": 3, "at": "q = (1/13, 1/13, 0)", "equivalent_wavevectors": 4, "frequency_cm-1": 48, "speed_km_per_s": 4.8, "lifetime_ps": 14, "percent_of_heat": 1.5}, {"branch": 3, "at": "q = (0, 0, 1/3)", "equivalent_wavevectors": 2, "frequency_cm-1": 21, "speed_km_per_s": 3.5, "lifetime_ps": 51, "percent_of_heat": 1.5}, {"branch": 3, "at": "q = (1/13, 1/13, 1/3)", "equivalent_wavevectors": 8, "frequency_cm-1": 52, "speed_km_per_s": 4.3, "lifetime_ps": 9.3, "percent_of_heat": 1.3}, {"branch": 1, "at": "q = (1/13, 0, 1/3)", "equivalent_wavevectors": 8, "frequency_cm-1": 20, "speed_km_per_s": 2.2, "lifetime_ps": 29, "percent_of_heat": 1.3}, {"branch": 2, "at": "q = (1/13, 0, 1/3)", "equivalent_wavevectors": 8, "frequency_cm-1": 24, "speed_km_per_s": 2.8, "lifetime_ps": 17, "percent_of_heat": 1.2}], "heat_capacity_weighted_anharmonic_linewidth_percent_of_frequency": 2.5, "cubic_forces_at_classical_thermal_displacements_percent_of_harmonic": 19, "four_phonon_percent_of_heat_carrying_phonons_scattering": 16, "tunnelling_percent_of_conductivity": 4}, "structure": {"cell": {"a": 4.021, "c": 18.731}, "sites": [["Nd", "4e", 0, 0, 0.1863], ["Fe", "4c", 0, 0.5, 0], ["O", "2a", 0, 0, 0], ["O", "4d", 0, 0.5, 0.25], ["Se", "4e", 0, 0, 0.403]], "relaxed_in": "r²SCAN", "starting_structure": "a calculated one from the Materials Project"}, "ground_state": {"method": "r²SCAN", "program": "our DFT code", "energy_above_hull_meV_per_atom": 47, "magnetic_order_without_4f_moments": "antiferromagnetic"}, "notes_on_the_results": {"notes": ["The forces are those of the antiferromagnetic state that was calculated, at 0 K. Its spins then have less symmetry than the crystal, so the fit averages the force constants over their domains, and misses the harmonic forces by 5.6%. Heat that the spins carry is left out, and so is their scattering of phonons. That scattering would lower the lattice's part, above all where the spins are disordered. In our test at 300 K, MnF₂, MnO and MnTe, and NiO and Fe₂O₃ with a U, came out at 0.7 to 1.4 times their measured conductivities, but Cr₂O₃ at 3.4 times.", "The conductivity would be 25% higher without four-phonon scattering, and 2% lower in the relaxation-time approximation.", "Our own correction for the longest sound waves, which phono3py's mesh samples poorly, gives 7% of the conductivity.", "The grains' walls are taken to scatter every phonon. The conductivity in grains includes 0.17 W/(m K) of tunnelling, which was calculated again with the walls' scattering added to the modes' widths. The values by axis within one grain include tunnelling.", "Tunnelling isn't calculated again for the mean values without four-phonon scattering and with one isotope of each element, but is held at 0.17 W/(m K).", "By the fitted force constants, the lowest optical mode at Γ is 63 cm⁻¹, moving the atoms mostly perpendicular to c, with 42% of its kinetic energy on Nd, 35% on Fe and 16% on Se; and the lowest mode of the waves that double the cell, at the zone-boundary point q = (0, 0, 1), is 38 cm⁻¹, moving the atoms mostly perpendicular to c, with 85% of its kinetic energy on Nd. Under 40 cm⁻¹ the fit can be off by tens of cm⁻¹, and can hide a weak instability. A mode can be low because its atoms are heavy, so these shares needn't show which atom is held most loosely.", "A separate calculation of its harmonic spectrum, by frozen waves, found no imaginary mode at its own wavevectors.", "The remaining notes are on the crystal's structure and ground state.", "Without a U, the gap in r²SCAN of a compound with moments on an open d shell can be several times too narrow."]}, "run_times": {"this_property": ["Drawing of randomly displaced supercells: 2 s on 4 vCPUs (AMD EPYC).", "Our DFT code, r²SCAN single point, 26 runs (spin-polarised): from 78 s (108 atoms, 4 k-points) to 11 min (180 atoms, 2×2×2 k-mesh) on 16 vCPUs (AMD EPYC), summing to 1.7 h.", "Our DFT code, PBEsol+U single point, 2 runs (36 atoms, 18 k-points, spin-polarised): 65 to 68 s each on 4 vCPUs (Intel Xeon).", "Our DFT code, PBEsol+U single point (36 atoms, 75 k-points, spin-polarised): 70 s on 16 vCPUs (AMD EPYC).", "Our DFT code, PBEsol+U search for the lowest filling of the orbitals (36 atoms, 9 k-points, spin-polarised, light settings): 49 s on 16 vCPUs (AMD EPYC).", "Our DFT code, PBEsol+U relaxation (36 atoms, 18 k-points, spin-polarised, 8 steps): 2.6 min on 16 vCPUs (AMD EPYC).", "Our DFT code, PBEsol+U single point with band energies, 3 runs (36 atoms, 75 k-points, spin-polarised): from 70 s (bands at 20 k-points) to 1.7 min (bands at 60 k-points) on 16 vCPUs (AMD EPYC), summing to 4.0 min.", "Our DFT code, PBEsol+U DFPT permittivity and Born charges with their ground state (36 atoms, 32 k-points, 128-point k-mesh for the field's response in a reduced basis, spin-polarised): 13 min on 32 vCPUs (AMD EPYC).", "phono3py and FourPhonon, phonon Boltzmann transport with three-phonon scattering and randomly sampled four-phonon processes, after a fit of force constants to given forces (9 atoms, 1,014 three-phonon q-points): 3.2 min on 16 vCPUs (AMD EPYC).", "Together these used 37 vCPU-hours."]}}